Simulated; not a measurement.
{"title": "Ligand exchange on a hydrogen-ended face, on Si(100)-(2×1), with one H on each dimer atom: Y(MeCp)₃ binds at Si–H and loses MeCp as MeCpH", "sort": "ligand exchange on a hydrogen-ended face", "process": "Steps of this sort occur in a precursor's half-cycle of atomic layer deposition. These molecules and this surface are one of many combinations that were calculated for comparison, and need not be a working process.", "equation": "Si–H* + Y(MeCp)₃ → Si–Y(MeCp)₂* + MeCpH", "notation": "A star marks what is bound to the surface. MeCp is methylcyclopentadienyl.", "surface": "Si(100)-(2×1), with one H on each dimer atom", "molecules": ["Y(MeCp)₃, tris(methylcyclopentadienyl)yttrium", "MeCpH, 1-methylcyclopentadiene"], "series": [{"series": "on several surfaces: Y(MeCp)₃ binds at X–H and loses MeCp as MeCpH", "what_changes": "the surface", "here": "Si(100)-(2×1), with one H on each dimer atom"}, {"series": "on Si(100)-(2×1), with one H on each dimer atom: YL₃ binds at Si–H and loses L as HL", "what_changes": "the ligand L", "here": "MeCp"}], "method": {"slab": "The slab was cut from the bulk crystal, with 7 atomic layers and an H-capped back. The lowest 2 layers and their H are held. The cell has r²SCAN+rVV10's own lattice constants. This is the flat monohydride, whereas a wafer that was last cleaned in HF is rougher and richer in H. For this record DFT relaxed all but the 32 held atoms of the slab's 80 (Si₅₆H₂₄), in a periodic cell of 10.87 by 10.87 Å at 90° (1.18 nm²) that is 30 Å high. Any DFT that went into making the slab beforehand, as for its lattice constants, was done in our DFT code, another plane-wave PAW code.", "dft": "Plane-wave PAW DFT in VASP 6.6.1, with a cutoff of 500 eV, a 2×2 mesh of k-points shifted from Γ by 0.5 and 0.5 of a step, Gaussian smearing of 0.01 eV and a dipole correction. Each gas is one molecule in a box, at the same cutoff. The PAW datasets are VASP's C_GW_new, H_GW, Si and Y_sv, whose projectors are applied in real space on slabs. Structures were converged on r²SCAN+rVV10's own forces, to 0.03 eV/Å unless a doubt says otherwise, by our optimiser, in which a learned potential only chooses the next point. Each energy is then a single point from a fresh start, with its total moment held at a whole number. Where a closed shell on a slab had orbitals that polarise easily, or a narrow gap, a start with opposed moments was tried too, and a triplet if that won, if the gap was narrow or, in r²SCAN+rVV10, if one atom had filled and empty levels close together. A molecule with a small gap was tried at other total moments. Other methods began from r²SCAN+rVV10's moments, and on a slab kept an open shell's total. The lowest state is given, and that search can miss a lower one. The values in HSE06-D3(BJ), rev-vdW-DF2 and RPBE are such single points on r²SCAN+rVV10's structures, and not those methods' own minima or saddles. RPBE has no dispersion term, so can put a state that dispersion binds, as it does a large adsorbed molecule, far too high. Short launches in RPBE start each run, seed its spins, and print the charges of r²SCAN+rVV10's orbitals, which they then hold still. Their energies and forces, of which VASP can warn, aren't used.", "search": "Paths were searched with the potential PET-MAD (PET-MAD-S 1.6, learned from r²SCAN without spin), with D3(BJ) added. From 2 choices of reacting atoms it relaxed 224 poses with the bonds half made, tried to climb from 32 of them to saddles, and drove the bonds from 20 other starts, and found 47 paths, repeats included. A second learned potential made 142 further searches for saddles and relaxed 200 poses of the adsorbed gas. 4 of the lowest paths were then tried in DFT. The record gives one that runs downhill from the gas if there is one, and otherwise the lowest, preferring those without side reactions. Each saddle has a negative curvature in DFT, and was followed down on both sides. A lower path, or another reaction altogether, may exist. Any barrier between the gas and the path's start wasn't searched for in DFT.", "zero_point_terms": "They are harmonic, from the vibrations of 20 atoms at and around the reacting bonds, with all the others held. Each is for r²SCAN+rVV10's own states, and needn't suit a method whose value is between others. None is given for a value whose free molecule isn't wholly among those atoms. DFT's are from central differences of 0.03 Å, which soften the turning of an X–H, so that a free H₂'s or HF's reads up to about 200i cm⁻¹. "}, "known_errors": ["This sort of step hasn't been checked against measurements. Where 17 of our saddles' energies from the gas were set against experiments, mostly for small molecules on silicon and metals, r²SCAN+rVV10 was off by 0.38 eV on average (70% of their mean size), and too low in 16. On the same structures the error was 0.30 eV (55%) in rev-vdW-DF2, 0.28 eV (51%) in RPBE. These checks, and any counts of repeated searches, are from calculations in our DFT code, another code. On our DFT code's structures for 81 cases, VASP's barriers and energies differed from that code's by a mean 0.016 eV in r²SCAN+rVV10 (1.4% of their mean size), by 0.009 eV or less in HSE06-D3(BJ) and RPBE (under 1%), and by 0.031 eV in rev-vdW-DF2 (3%). In the 38 quickest of 64 cases that were repeated whole, r²SCAN+rVV10's values differed by a median 0.013 eV (1%). But three of those searches ended with another path or site, and had values up to fourfold, or 1.5 eV, apart.", "In 97 random steps of this kind, searched with one potential, a second search with twice the tries found a path more than 0.1 eV lower, or one with no barrier, in 16, where barriers averaged 0.9 eV. Three slower ones hadn't ended, and neither search can find a mechanism that wasn't among its routes.", "In our DFT code, a finer k-mesh moved barriers and reaction energies by under 0.01 eV on average (under 1%), and by 0.17 eV at most.", "Energies are electronic ones, extrapolated to no smearing, with no zero-point, thermal or entropy terms and no spin–orbit coupling. They hold for this slab and coverage, and the slab's size wasn't varied for this case."], "reacting_bonds": {"site_and_mechanism": "at a SiH bonded to three Si, with that group's own hydrogen", "bonds_to_form": ["H79–C82", "Y81–Si55"], "bonds_to_break": ["Si55–H79"], "bonds_free_to_break_or_stay": ["Y81–C82", "Y81–C83", "Y81–C85", "Y81–C86", "Y81–C87"]}, "outcome": "One saddle was found on the path. The path's largest rise is from the path's start to the products apart.", "values": [{"quantity": "barrier", "definition": "The energy of the saddle less that of the path's start.", "eV": {"r²SCAN+rVV10": 1.06, "HSE06-D3(BJ)": 1.04, "rev-vdW-DF2": 0.97, "RPBE": 1.38}, "agreement": "The slab's 3 methods with dispersion span 0.09 eV, or 8% of r²SCAN+rVV10's value.", "zero_point_term_to_add_eV": {"r²SCAN+rVV10": -0.02}}, {"quantity": "saddle's energy from the gas", "definition": "The energy of the saddle less that of the reactants apart. It's negative where the saddle lies below the gas's level.", "eV": {"r²SCAN+rVV10": 0.41, "HSE06-D3(BJ)": 0.26, "rev-vdW-DF2": 0.33, "RPBE": 2.04}, "agreement": "The slab's 3 methods with dispersion agree on the sign, and span 0.15 eV, or 37% of r²SCAN+rVV10's value. RPBE, without dispersion, has the same sign as r²SCAN+rVV10."}, {"quantity": "reverse barrier", "definition": "The energy of the saddle less that of the path's end.", "eV": {"r²SCAN+rVV10": 0.0, "HSE06-D3(BJ)": 0.05, "rev-vdW-DF2": 0.01, "RPBE": 0.09}, "agreement": "The slab's 3 methods with dispersion span 0.05 eV.", "zero_point_term_to_add_eV": {"r²SCAN+rVV10": -0.06}}, {"quantity": "largest rise", "definition": "Each method's own largest rise from one state to a later one, between the reactants and the products, among the states that it calculated. In r²SCAN+rVV10 it's from the path's start to the products apart.", "eV": {"r²SCAN+rVV10": 1.49, "HSE06-D3(BJ)": 1.36, "rev-vdW-DF2": 1.37, "RPBE": 2.04}, "agreement": "The slab's 3 methods with dispersion span 0.13 eV, or 9% of r²SCAN+rVV10's value.", "zero_point_term_to_add_eV": {"r²SCAN+rVV10": 0.03}}, {"quantity": "adsorption energy", "definition": "The energy of the path's start less that of the reactants apart. It's negative where the gas binds, before it reacts. Only places near the reacting sites were searched.", "eV": {"r²SCAN+rVV10": -0.65, "HSE06-D3(BJ)": -0.79, "rev-vdW-DF2": -0.64, "RPBE": 0.66}, "agreement": "The slab's 3 methods with dispersion agree on the sign, and span 0.15 eV, or 23% of r²SCAN+rVV10's value. RPBE, without dispersion, has the opposite sign to r²SCAN+rVV10."}, {"quantity": "reaction energy", "definition": "The energy of the products apart less that of the reactants apart. It's negative where the step releases energy. The surface after was relaxed from this path's end, and may not be in its lowest form.", "eV": {"r²SCAN+rVV10": 0.84, "HSE06-D3(BJ)": 0.58, "rev-vdW-DF2": 0.73, "RPBE": 1.1}, "agreement": "The slab's 3 methods with dispersion agree on the sign, and span 0.26 eV, or 31% of r²SCAN+rVV10's value. RPBE, without dispersion, has the same sign as r²SCAN+rVV10."}, {"quantity": "reaction energy to the lowest product found", "definition": "The same equation's energy, to the lowest product of a separate search over sites and conformers, which a learned potential proposed and DFT relaxed. No path to that product was calculated. This case's series take this value. Its route or site, before it relaxed: at a SiH bonded to three Si, with that group's own hydrogen. In it Si55 is bonded to Si47, Si42, Si54 and Y81. It's the lower of the two in r²SCAN+rVV10, but in RPBE the product of the plain reaction energy lies lower.", "eV": {"r²SCAN+rVV10": 0.47, "HSE06-D3(BJ)": 0.16, "rev-vdW-DF2": 0.34, "RPBE": 1.13}, "agreement": "The slab's 3 methods with dispersion agree on the sign, and span 0.31 eV, or 66% of r²SCAN+rVV10's value. RPBE, without dispersion, has the same sign as r²SCAN+rVV10."}, {"quantity": "reaction energy before anything leaves", "definition": "The energy of the path's end less that of the reactants apart.", "eV": {"r²SCAN+rVV10": 0.41, "HSE06-D3(BJ)": 0.2, "rev-vdW-DF2": 0.33, "RPBE": 1.95}, "agreement": "The slab's 3 methods with dispersion agree on the sign, and span 0.21 eV, or 51% of r²SCAN+rVV10's value. RPBE, without dispersion, has the same sign as r²SCAN+rVV10."}, {"quantity": "desorption energy of what leaves", "definition": "The energy of the products apart less that of the path's end. It includes the surface's relaxation afterwards, and no barrier to it was searched for.", "eV": {"r²SCAN+rVV10": 0.43, "HSE06-D3(BJ)": 0.37, "rev-vdW-DF2": 0.4, "RPBE": -0.85}, "agreement": "The slab's 3 methods with dispersion agree on the sign, and span 0.06 eV, or 14% of r²SCAN+rVV10's value. RPBE, without dispersion, has the opposite sign to r²SCAN+rVV10.", "zero_point_term_to_add_eV": {"r²SCAN+rVV10": 0.0}}], "rate_constants": {"about": "log₁₀ of rates in s⁻¹ over one saddle at one site, by harmonic transition-state theory. Each takes its method's energies, and r²SCAN+rVV10's quantum vibrations of the atoms that the zero-point terms cover, with those under 50 cm⁻¹ raised to that. The spread is that of the methods with dispersion. It isn't the whole error, since tunnelling, other paths, anharmonic motion and the other atoms' entropy are left out. None is given where a barrier is too low for the theory, or from a molecule that the method binds by under 3kT. They haven't been checked against measurements, and aren't rates of growth or etching.", "tables": [{"of": "From the path's start over the saddle. The molecule can desorb instead, so this doesn't rank gases by how readily they react. The products lie above this saddle, so the whole step can be far slower.", "rates": [{"celsius": 100, "log10_per_second": {"r²SCAN+rVV10": -2.1, "HSE06-D3(BJ)": -1.9, "rev-vdW-DF2": -0.9, "RPBE": null}, "spread_in_decades": 1.2}, {"celsius": 200, "log10_per_second": {"r²SCAN+rVV10": 0.8, "HSE06-D3(BJ)": 1.1, "rev-vdW-DF2": 1.8, "RPBE": null}, "spread_in_decades": 1.0}, {"celsius": 300, "log10_per_second": {"r²SCAN+rVV10": 2.8, "HSE06-D3(BJ)": 2.9, "rev-vdW-DF2": 3.6, "RPBE": null}, "spread_in_decades": 0.8}, {"celsius": 400, "log10_per_second": {"r²SCAN+rVV10": 4.1, "HSE06-D3(BJ)": 4.3, "rev-vdW-DF2": 4.8, "RPBE": null}, "spread_in_decades": 0.7}]}]}, "notes": ["HSE06-D3(BJ)'s exact exchange is on VASP's coarser grid (PRECFOCK = Fast). "], "states": {"about": "All of these are r²SCAN+rVV10's, unless a key names another method. An atom's number is its place in the cell, and a bonded neighbour is any atom within about 1.3 times the sum of the covalent radii, which at a saddle can be a mere contact. Energies count from the surface before the step, with any arriving gas far away. An imaginary wavenumber is from DFT's curvature along a direction that the optimiser's model gave, so its size is roughly a lower limit. Stiff vibrations are the harmonic ones above 1300 cm⁻¹, of the atoms around the reacting bonds alone. A slab's gap and edges are those of the whole thin slab at its k-points, surface states and underside included, so they aren't the material's own. Those points omit Γ, so they can overstate even the slab's gap, and serve only to compare states. Where a molecule has no bound empty level, its LUMO is a state of its box. The dipole is the whole cell's, and is positive where its positive end is on top. Bader's charges are left out where their basins were doubtful, and on a slab with covalent bonds between like atoms, where their signs can mislead. Hirshfeld's are on another scale, and are usually several times smaller. ", "in_order": [{"state": "the surface before the step", "is": "a minimum", "lengths_Å": {"Si55–H79": 1.49}, "stiff_vibrations_per_cm": [2152, 2159], "bonded_neighbours_Å": {"Si55": "H79 1.49, Si47 2.35, Si42 2.36, Si54 2.41", "H79": "Si55 1.49"}, "hirshfeld_charges_e": {"Si55": 0.07, "H79": -0.07}, "gap_eV": {"r²SCAN+rVV10": 1.69, "HSE06-D3(BJ)": 2.12}, "band_edges_from_the_vacuum_eV": {"r²SCAN+rVV10": {"highest_filled": -5.26, "lowest_empty": -3.56}, "HSE06-D3(BJ)": {"highest_filled": -5.5, "lowest_empty": -3.38}}, "dipole_e_Å": 0.04}, {"state": "the arriving gas", "is": "a molecule of YC₁₈H₂₁", "lengths_Å": {"Y81–C82": 2.66, "Y81–C83": 2.7, "Y81–C85": 2.72, "Y81–C86": 2.67, "Y81–C87": 2.65}, "bonded_neighbours_Å": {"Y81": "15 C at 2.65 to 2.72", "C82": "H88 1.08, C87 1.41, C83 1.42, Y81 2.66", "C83": "C85 1.41, C82 1.42, C84 1.50, Y81 2.70", "C85": "H92 1.08, C83 1.41, C86 1.41, Y81 2.72", "C86": "H93 1.08, C85 1.41, C87 1.42, Y81 2.67", "C87": "H94 1.08, C82 1.41, C86 1.42, Y81 2.65"}, "hirshfeld_charges_e": {"C82": -0.11, "C83": -0.04, "C85": -0.1, "C86": -0.1, "C87": -0.1}, "homo_lumo_gap_eV": {"r²SCAN+rVV10": 2.81, "HSE06-D3(BJ)": 3.52}}, {"state": "the path's start", "is": "a minimum", "energy_eV": -0.65, "lengths_Å": {"H79–C82": 2.86, "Y81–Si55": 4.44, "Si55–H79": 1.5, "Y81–C82": 2.69, "Y81–C83": 2.71, "Y81–C85": 2.69, "Y81–C86": 2.67, "Y81–C87": 2.71}, "bonded_neighbours_Å": {"Si55": "H79 1.50, Si47 2.36, Si42 2.36, Si54 2.40", "H79": "Si55 1.50", "Y81": "15 C at 2.65 to 2.73", "C82": "H88 1.08, C87 1.41, C83 1.43, Y81 2.69", "C83": "C85 1.41, C82 1.43, C84 1.49, Y81 2.71", "C85": "H92 1.08, C83 1.41, C86 1.42, Y81 2.69", "C86": "H93 1.08, C87 1.41, C85 1.42, Y81 2.67", "C87": "H94 1.08, C82 1.41, C86 1.41, Y81 2.71"}, "hirshfeld_charges_e": {"Si55": 0.08, "H79": -0.07, "C82": -0.1, "C83": -0.04, "C85": -0.1, "C86": -0.1, "C87": -0.09}, "gap_eV": {"r²SCAN+rVV10": 1.05, "HSE06-D3(BJ)": 1.59}, "dipole_e_Å": 0.11}, {"state": "the saddle", "is": "a saddle", "energy_eV": 0.41, "lengths_Å": {"H79–C82": 1.28, "Y81–Si55": 3.45, "Si55–H79": 2.05, "Y81–C82": 2.83, "Y81–C83": 2.98, "Y81–C85": 2.88, "Y81–C86": 2.77, "Y81–C87": 2.76}, "angles_deg": {"Si55–H79–C82": 162, "Y81–C82–H79": 57, "H79–Si55–Y81": 43, "C82–Y81–Si55": 62, "C83–Y81–Si55": 78, "C85–Y81–Si55": 105, "C86–Y81–Si55": 110, "C87–Y81–Si55": 85}, "bonded_neighbours_Å": {"Si55": "Si47 2.40, Si54 2.41, Si42 2.41, Y81 3.45", "H79": "C82 1.28, Y81 2.39", "Y81": "H79 2.39, 15 C at 2.63 to 2.98, Si55 3.45", "C82": "H88 1.09, H79 1.28, C87 1.46, C83 1.47, Y81 2.83", "C83": "C85 1.38, C82 1.47, C84 1.48, Y81 2.98", "C85": "H92 1.08, C83 1.38, C86 1.44, Y81 2.88", "C86": "H93 1.08, C87 1.38, C85 1.44, Y81 2.77", "C87": "H94 1.08, C86 1.38, C82 1.46, Y81 2.76"}, "hirshfeld_charges_e": {"Si55": -0.02, "H79": -0.01, "C82": -0.07, "C83": 0.01, "C85": -0.07, "C86": -0.07, "C87": -0.07}, "gap_eV": {"r²SCAN+rVV10": 1.68, "HSE06-D3(BJ)": 2.1}, "dipole_e_Å": 0.6}, {"state": "the path's end", "is": "a minimum", "energy_eV": 0.41, "lengths_Å": {"H79–C82": 1.18, "Y81–Si55": 3.38, "Si55–H79": 2.3, "Y81–C82": 2.92, "Y81–C83": 3.12, "Y81–C85": 3.04, "Y81–C86": 2.87, "Y81–C87": 2.82}, "bonded_neighbours_Å": {"Si55": "Si47 2.41, Si54 2.42, Si42 2.42, Y81 3.38", "H79": "C82 1.18", "Y81": "13 C at 2.62 to 2.92, Si55 3.38", "C82": "H88 1.10, H79 1.18, C87 1.47, C83 1.48, Y81 2.92", "C83": "C85 1.37, C84 1.48, C82 1.48", "C85": "H92 1.08, C83 1.37, C86 1.45", "C86": "H93 1.08, C87 1.37, C85 1.45, Y81 2.87", "C87": "H94 1.08, C86 1.37, C82 1.47, Y81 2.82"}, "hirshfeld_charges_e": {"Si55": -0.06, "H79": 0.0, "C82": -0.07, "C83": 0.02, "C85": -0.06, "C86": -0.06, "C87": -0.06}, "gap_eV": {"r²SCAN+rVV10": 1.67, "HSE06-D3(BJ)": 2.1}, "dipole_e_Å": 0.79}, {"state": "the surface after the step", "is": "a minimum", "lengths_Å": {"Y81–Si55": 3.02}, "stiff_vibrations_per_cm": [1865], "bonded_neighbours_Å": {"Si55": "Si47 2.38, Si42 2.39, Si54 2.43, Y81 3.02", "Y81": "10 C at 2.59 to 2.69, Si55 3.02, Si54 3.41"}, "hirshfeld_charges_e": {"Si55": -0.13}, "gap_eV": {"r²SCAN+rVV10": 1.67, "HSE06-D3(BJ)": 2.1}, "band_edges_from_the_vacuum_eV": {"r²SCAN+rVV10": {"highest_filled": -4.3, "lowest_empty": -2.63}, "HSE06-D3(BJ)": {"highest_filled": -4.57, "lowest_empty": -2.46}}, "dipole_e_Å": 0.67, "other_bonds_since_the_reactants": "Si54–Y81 formed"}, {"state": "the leaving gas", "is": "a molecule of C₆H₈", "lengths_Å": {"H79–C82": 1.1}, "bonded_neighbours_Å": {"H79": "C82 1.10", "C82": "H88 1.10, H79 1.10, C87 1.50, C83 1.50", "C83": "C85 1.35, C84 1.49, C82 1.50", "C85": "H92 1.08, C83 1.35, C86 1.46", "C86": "H93 1.08, C87 1.35, C85 1.46", "C87": "H94 1.08, C86 1.35, C82 1.50"}, "hirshfeld_charges_e": {"H79": 0.05, "C82": -0.07, "C83": 0.01, "C85": -0.07, "C86": -0.06, "C87": -0.06}, "homo_lumo_gap_eV": {"r²SCAN+rVV10": 3.95, "HSE06-D3(BJ)": 4.77}}]}, "structures": {"about": "Positions in Å of the reacting groups and the atoms that hold them, with the vacuum along +z. The slab is periodic in its plane, so two bonded atoms may be printed a cell apart. The minima and saddles are r²SCAN+rVV10's.", "the path's start": "Si42 6.87 9.43 13.76; Si47 9.59 12.15 13.72; Si54 10.39 8.65 14.93; Si55 8.70 10.35 14.95; H79 8.39 10.74 16.36; Y81 8.57 10.73 19.37; C82 7.22 12.68 18.11; C83 6.24 11.66 18.35; C84 5.49 10.89 17.32; C85 6.05 11.60 19.74; C86 6.90 12.55 20.36; C87 7.58 13.25 19.35; H88 7.57 13.00 17.13; H89 4.70 10.29 17.78; H90 5.01 11.56 16.59; H91 6.13 10.20 16.74; H92 5.36 10.94 20.24; H93 6.95 12.76 21.43; H94 8.29 14.05 19.49; C95 6.90 8.58 19.30; C96 7.50 8.56 20.58; C97 6.81 8.68 21.90; C98 8.88 8.28 20.38; C99 9.12 8.13 19.00; C100 7.89 8.34 18.33; H101 5.85 8.76 19.11; H102 6.51 7.70 22.28; H103 5.91 9.29 21.83; H104 7.46 9.13 22.66; H105 9.62 8.17 21.17; H106 10.06 7.90 18.53; H107 7.73 8.28 17.26; C108 10.41 12.32 20.43; C109 10.84 11.03 20.84; C110 10.92 10.53 22.25; C111 11.26 10.34 19.68; C112 11.08 11.19 18.56; C113 10.58 12.43 19.03; H114 10.06 13.10 21.09; H115 11.65 11.11 22.82; H116 11.24 9.48 22.28; H117 9.97 10.60 22.78; H118 11.63 9.33 19.65; H119 11.32 10.95 17.53; H120 10.35 13.29 18.43", "the saddle": "Si42 6.94 9.47 13.84; Si47 9.56 12.09 13.77; Si54 10.39 8.62 14.93; Si55 8.73 10.35 15.20; H79 8.06 11.53 16.74; Y81 8.97 10.41 18.65; C82 7.48 12.47 17.40; C83 6.40 11.84 18.17; C84 5.21 11.19 17.57; C85 6.71 11.98 19.51; C86 7.91 12.76 19.64; C87 8.36 13.09 18.38; H88 7.23 13.01 16.48; H89 4.62 10.65 18.30; H90 4.55 11.95 17.13; H91 5.48 10.51 16.75; H92 6.12 11.60 20.33; H93 8.36 13.06 20.58; H94 9.23 13.69 18.13; C95 6.95 8.61 18.72; C96 7.39 8.70 20.06; C97 6.56 9.07 21.25; C98 8.71 8.19 20.10; C99 9.08 7.79 18.80; C100 7.99 8.06 17.94; H101 5.97 8.89 18.36; H102 6.34 8.18 21.86; H103 5.60 9.49 20.95; H104 7.05 9.79 21.91; H105 9.31 8.08 21.00; H106 10.03 7.36 18.50; H107 7.96 7.86 16.89; C108 10.96 11.95 19.65; C109 10.90 10.82 20.50; C110 10.58 10.84 21.97; C111 11.33 9.70 19.75; C112 11.62 10.12 18.44; C113 11.39 11.52 18.37; H114 10.73 12.96 19.93; H115 11.50 10.90 22.57; H116 10.05 9.94 22.29; H117 9.97 11.71 22.23; H118 11.43 8.69 20.12; H119 11.98 9.50 17.63; H120 11.55 12.16 17.52", "the path's end": "Si42 6.96 9.47 13.85; Si47 9.55 12.08 13.79; Si54 10.39 8.63 14.92; Si55 8.73 10.36 15.25; H79 7.91 11.78 16.86; Y81 9.01 10.39 18.62; C82 7.41 12.59 17.54; C83 6.32 11.95 18.33; C84 5.12 11.33 17.72; C85 6.66 12.03 19.65; C86 7.90 12.77 19.79; C87 8.34 13.13 18.54; H88 7.10 13.28 16.75; H89 4.54 10.76 18.45; H90 4.45 12.11 17.31; H91 5.38 10.68 16.88; H92 6.08 11.64 20.47; H93 8.38 13.00 20.73; H94 9.22 13.71 18.30; C95 6.94 8.66 18.71; C96 7.40 8.72 20.05; C97 6.59 9.08 21.25; C98 8.71 8.18 20.06; C99 9.05 7.78 18.75; C100 7.96 8.09 17.92; H101 5.96 8.96 18.37; H102 6.38 8.19 21.85; H103 5.63 9.52 20.97; H104 7.10 9.79 21.91; H105 9.32 8.05 20.95; H106 9.98 7.33 18.44; H107 7.90 7.89 16.86; C108 10.98 11.91 19.69; C109 10.91 10.75 20.50; C110 10.58 10.72 21.96; C111 11.35 9.66 19.70; C112 11.64 10.14 18.41; C113 11.41 11.54 18.40; H114 10.75 12.91 20.02; H115 11.49 10.84 22.57; H116 10.13 9.77 22.26; H117 9.90 11.52 22.24; H118 11.44 8.64 20.03; H119 12.00 9.55 17.58; H120 11.58 12.21 17.57"}, "run_times": ["search for the step's paths with the learned potential PET-MAD and D3(BJ) (120 atoms): 4,192 s on 16 vCPUs (AMD EPYC).", "first guesses at the step's saddles with the learned potential PET-MAD and D3(BJ) (120 atoms): 784 s on 16 vCPUs (AMD EPYC).", "searches for saddles and their ends with a learned potential, and not DFT, 3 runs (120 atoms): 18 to 203 s each on one shared H100.", "turning groups about their bonds, with no energies: 3 s on 4 vCPUs (AMD EPYC).", "relaxations with a learned potential, and not DFT, 2 runs (106 to 120 atoms): 29 to 40 s each on one shared H100.", "checks of the proposed structures with the learned potential PET-MAD and D3(BJ), 2 runs (120 atoms): 73 to 288 s each on 8 vCPUs (AMD EPYC, Intel Xeon).", "r²SCAN+rVV10 relaxation in VASP, with the learned potential PET-MAD choosing the steps, 9 runs (80 to 120 atoms): 344 to 1,426 s each on 32 vCPUs (AMD EPYC, Intel Xeon).", "r²SCAN+rVV10 single point in VASP, after a rough start in RPBE, 12 runs (80 to 120 atoms): 262 to 673 s each on 32 vCPUs (AMD EPYC, Intel Xeon).", "r²SCAN+rVV10 relaxation of a molecule in VASP, with the learned potential PET-MAD choosing the steps, 3 runs (14 to 40 atoms): 192 to 3,163 s each on 8 vCPUs (AMD EPYC).", "r²SCAN+rVV10 single point of a molecule in VASP, after a rough start in RPBE, 3 runs (14 to 40 atoms): 232 to 1,163 s each on 8 vCPUs (AMD EPYC).", "r²SCAN+rVV10 search for saddles and their ends in VASP, with the learned potential PET-MAD choosing the steps (120 atoms): 9,813 s on 32 vCPUs (Intel Xeon).", "search for the lowest product with the learned potential PET-MAD and D3(BJ) (120 atoms): 227 s on 16 vCPUs (Intel Xeon).", "rev-vdW-DF2 single point in VASP, after a rough start in RPBE, 6 runs (80 to 120 atoms): 230 to 1,391 s each on 16 vCPUs (AMD EPYC, Intel Xeon).", "RPBE single point in VASP, after a rough start in RPBE, 6 runs (80 to 120 atoms): 128 to 351 s each on 16 vCPUs (AMD EPYC, Intel Xeon).", "HSE06-D3(BJ) single point in VASP, after a rough start in RPBE, 6 runs (80 to 120 atoms): 818 to 1,835 s each on 32 vCPUs (AMD EPYC, Intel Xeon).", "rev-vdW-DF2 single point of a molecule in VASP, after a rough start in RPBE, 2 runs (14 to 40 atoms): 126 to 577 s each on 8 vCPUs (AMD EPYC, Intel Xeon).", "RPBE single point of a molecule in VASP, after a rough start in RPBE, 2 runs (14 to 40 atoms): 85 to 251 s each on 8 vCPUs (AMD EPYC).", "HSE06-D3(BJ) single point of a molecule in VASP, after a rough start in RPBE, 2 runs (14 to 40 atoms): 35 to 536 s each on 8 vCPUs (AMD EPYC, Intel Xeon).", "r²SCAN+rVV10 force constants by finite differences in VASP, 5 runs (80 to 120 atoms): 3,301 to 18,588 s each on 32 vCPUs (AMD EPYC, Intel Xeon).", "r²SCAN+rVV10 force constants by finite differences in VASP, 2 runs (14 to 40 atoms): 2,742 to 11,170 s each on 8 vCPUs (AMD EPYC)."]}